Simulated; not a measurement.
{"formula": "AuAsO4", "space_group": "C2/c", "property": "Seebeck coefficient against doping and temperature", "of": {"carriers": "electrons"}, "method": {"name": "Boltzmann equation at a constant relaxation time, on HSE06's bands with spin–orbit coupling, as our own script fitted them to its levels and r²SCAN's", "program": "The DFT code and BoltzTraP2 26.3.1"}, "notes": ["BoltzTraP2 interpolated the bands from 181 k-points that symmetry leaves distinct, and misses further points near the edges by about 1 meV.", "Each mass is that of one parabolic band with as many electrons and the same conductivity or Seebeck coefficient.", "The values without an axis are for grains of all orientations side by side. In so low a symmetry the axes are the conductivity's principal ones, which are found anew at each doping and temperature.", "While one sign of carrier conducts, the coefficient depends on how the relaxation time changes with energy, and not on its length. The second set of values has scattering in proportion to the density of states, which in doped crystals missed measurements by more, nearly always falling short, and sometimes had the wrong sign.", "Doping only moves the Fermi level in the static crystal's bands, which is crude at 10²¹ per cm³. Phonon drag and polarons are left out, and whether the crystal can be so doped or so heated isn't calculated.", "The remaining notes are on the crystal's structure and ground state.", "In our tests on compounds of Rh, Ir, Pd, Pt or Au with oxygen or a halogen, the gap in r²SCAN was typically 30 to 50% narrower than HSE06's, which may itself be too wide."], "caution": "Some of these results are doubtful; see the notes after them.", "structure": {"cell": {"a": 8.031, "b": 5.879, "c": 7.849, "beta": 96.33}, "sites": [["Au", "4c", 0.25, 0.25, 0], ["As", "4e", 0, 0.0658, 0.25], ["O", "8f", 0.0212, 0.2291, 0.0743], ["O", "8f", 0.1808, 0.0861, 0.7826]], "relaxed_in": "r²SCAN", "starting_structure": "a calculated one from the Materials Project"}, "values": {"net_doping_per_cm3": [1e+18, 1e+19, 1e+20, 1e+21], "seebeck_coefficient_microvolt_per_K": {"300 K": [-700, -502, -310, -150], "600 K": [-798, -600, -402, -210], "900 K": [-830, -631, -433, -235]}, "seebeck_coefficient_with_scattering_by_density_of_states_microvolt_per_K": {"300 K": [-600, -402, -210, -66], "600 K": [-728, -530, -334, -157], "900 K": [-788, -589, -392, -201]}, "seebeck_coefficient_by_axis_microvolt_per_K": {"best conducting": {"300 K": [-686, -489, -297, -142], "600 K": [-794, -596, -399, -212], "900 K": [-836, -638, -440, -244]}, "second": {"300 K": [-722, -524, -332, -164], "600 K": [-805, -607, -408, -209], "900 K": [-820, -622, -423, -222]}, "third": {"300 K": [-698, -500, -308, -143], "600 K": [-797, -598, -401, -210], "900 K": [-831, -632, -434, -237]}}, "conductivity_over_relaxation_time_1e18_per_ohm_m_s": {"300 K": [0.0077, 0.076, 0.73, 5.8], "600 K": [0.005, 0.05, 0.5, 4.6], "900 K": [0.0039, 0.039, 0.39, 3.7]}, "conductivity_over_relaxation_time_by_axis_1e18_per_ohm_m_s": {"best conducting": {"300 K": [0.01, 0.1, 0.99, 7.4], "600 K": [0.0063, 0.063, 0.62, 5.7], "900 K": [0.005, 0.05, 0.49, 4.7]}, "second": {"300 K": [0.0067, 0.067, 0.65, 5.7], "600 K": [0.005, 0.05, 0.5, 4.6], "900 K": [0.0039, 0.039, 0.39, 3.6]}, "third": {"300 K": [0.0059, 0.058, 0.56, 4.4], "600 K": [0.0038, 0.038, 0.37, 3.4], "900 K": [0.0029, 0.029, 0.29, 2.8]}}, "fermi_level_above_the_conduction_band_bottom_eV": {"300 K": [-0.15, -0.08, -0.02, 0.05], "600 K": [-0.36, -0.24, -0.12, 0.01], "900 K": [-0.6, -0.42, -0.24, -0.05]}, "conductivity_mass_in_electron_masses": {"300 K": [3.7, 3.7, 3.8, 4.8], "600 K": [5.6, 5.6, 5.7, 6.2], "900 K": [7.2, 7.2, 7.2, 7.6]}, "seebeck_mass_in_electron_masses": {"300 K": [4.9, 5.0, 5.1, 6.1], "600 K": [5.3, 5.3, 5.3, 5.2], "900 K": [4.5, 4.5, 4.5, 4.3]}, "highest_power_factor_over_relaxation_time_1e10_W_per_m_K2_s": {"300 K": 13, "600 K": 20, "900 K": 20}, "doping_at_that_power_factor_per_cm3": {"300 K": 1e+21, "600 K": 1e+21, "900 K": 1e+21}, "seebeck_coefficient_at_that_power_factor_microvolt_per_K": {"300 K": -150, "600 K": -210, "900 K": -235}, "gap_of_these_bands_eV": 3.76}, "ground_state": {"method": "r²SCAN", "program": "dft", "energy_above_hull_meV_per_atom": 0, "magnetic_order": "none"}, "notes_on_the_results": {"notes": ["The bands are r²SCAN's, corrected by a fit to HSE06's own levels at 41 k-points. Near the edges the fit misses a point that is left out of it by about 3 meV, on average.", "The bands have a gap of 3.76 eV, against a gap of 2.39 eV in r²SCAN with spin–orbit coupling.", "Within 0.3 eV of their bottom, the conduction bands have minima at a point near k = (0.88, 0, −0.35) (2 valleys). Here k is in the reciprocal axes of the conventional cell. Valleys with a barrier of under 15 meV between them count as one.", "The highest power factor is sought among the dopings of 10¹⁷ to 10²¹ per cm³ that give the coefficient the carriers' own sign, and leave the Fermi level within 0.5 eV of the gap. At 300, 600 and 900 K it is still rising at one of those limits."], "on_the_method": {"known_error": "In our only tests with gaps over 1 eV in r²SCAN, on three oxides and TiCoSb, whose gaps reach 2.2 eV, it fell short of all 14 measured coefficients, typically by a third."}}, "run_times": {"this_property": ["r²SCAN+SOC single point with band energies, 5 runs (12 atoms, 48 k-points): from 9 s (bands at 11 k-points) to 29 s (bands at 125 k-points) on 16 vCPUs (AMD EPYC), summing to 75 s.", "Gaussian-process model of a hybrid's correction to the bands, 3 runs: 1 s each on 4 vCPUs (AMD EPYC), summing to 3 s.", "HSE06+SOC single point with band energies, 2 runs (12 atoms, 24 k-points, light settings): 96 s (bands at 12 k-points) and 98 s (bands at 18 k-points) on 16 vCPUs (AMD EPYC).", "BoltzTraP2, band interpolation and Boltzmann transport (12 atoms, 8 bands, 181 irreducible k-points): 6 s on 4 vCPUs (AMD EPYC).", "BoltzTraP2, band interpolation and search for valleys (12 atoms, 8 bands, 181 irreducible k-points): 3 s on 4 vCPUs (AMD EPYC).", "Together these used 73 vCPU-minutes."]}}